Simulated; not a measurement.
{"formula": "Y4O4S3", "space_group": "Amm2", "property": "lattice thermal conductivity", "of": {"temperature_K": 600}, "method": {"name": "the phonons' Boltzmann equation with three-phonon, four-phonon and isotope scattering, and wave-like tunnelling between branches, on forces from r²SCAN", "program": "The DFT code, phono3py 4.13 and FourPhonon 1.3, with our own scripts for the force constants", "known_error": "In our test of r²SCAN near 300 K on 44 crystals that are bonded in three dimensions, it lay typically 13% above single crystals' measured values and 50% above polycrystals', and one in ten was off by a factor of 2."}, "notes": ["The crystal is taken as perfectly ordered, and any mixing of its elements on one kind of site, as in a solid solution, would usually lower the conductivity, and greatly if their masses differ widely.", "The conductivity is a mean over directions, for the perfect lattice as it is at 0 K, whether or not that survives to this temperature.", "The force constants were fitted to the forces in 128 randomly displaced supercells, with Born charges found by perturbation theory with r²SCAN.", "The strongest bonds set the cubic forces' share, which says little of a loosely held atom.", "The carriers' medians are weighted by the heat that each mode carries, and that of the free path needn't be the product of the other two. These medians follow whichever modes still carry the heat, so more scattering can raise them.", "The carriers' speed along a direction is only its part that way, and the figures that name no direction are of the mean.", "Branches are counted from the lowest at each wavevector.", "The phonons' mesh has 910 wavevectors, and a listed mode's share of the heat is that of all its equivalent wavevectors together. The modes nearest Γ also stand for the longer waves that the mesh misses, so their shares, and those of the lowest frequencies, depend on the mesh.", "Tunnelling between branches is in the conductivity, and is left out of the shares of the heat and of the medians.", "An element's sites are numbered in the order in which the structure lists them.", "Wavevectors q are in the reciprocal axes of the conventional cell.", "The remaining notes are on the crystal's structure and ground state.", "The gap in r²SCAN is typically 20 to 30% too narrow, by our tests."], "values": {"conductivity_W_per_m_K": 3.6, "conductivity_by_axis_W_per_m_K": {"a": 4.0, "b": 4.8, "c": 1.9}, "isotopically_pure_conductivity_W_per_m_K": 3.6, "conductivity_in_100_nm_grains_W_per_m_K": 2.9, "conductivity_by_axis_within_one_100_nm_grain_W_per_m_K": {"a": 3.4, "b": 4.0, "c": 1.4}, "frequency_below_which_heat_is_carried_in_100_nm_grains_cm-1": {"50%": 91, "90%": 401}, "percent_of_heat_by_the_lowest_three_branches_in_100_nm_grains": 57, "lattice_thermal_diffusivity_mm2_per_s": 1.5, "isochoric_heat_capacity_MJ_per_m3_K": 2.34, "heat_carriers": {"median_free_path_nm": 9.0, "median_speed_km_per_s": 3.1, "median_lifetime_ps": 3.0, "percent_of_heat_capacity_that_carries_half_the_heat": 1.8}, "heat_carriers_along_the_best_direction": {"median_speed_km_per_s": 2.2, "median_lifetime_ps": 2.2, "percent_of_heat_capacity_that_carries_half_the_heat": 2.5}, "heat_carriers_along_the_worst_direction": {"median_speed_km_per_s": 2.4, "median_lifetime_ps": 8.6, "percent_of_heat_capacity_that_carries_half_the_heat": 0.22}, "frequency_below_which_heat_is_carried_cm-1": {"50%": 73, "90%": 352}, "percent_of_heat_by_frequency_cm-1": {"0 to 50": 30, "50 to 100": 34, "100 to 150": 15, "150 to 200": 6, "200 to 250": 3, "250 to 300": 1, "300 to 350": 0, "350 to 400": 2, "400 to 450": 4, "over 450": 4}, "percent_of_heat_by_branch": {"1": 22, "2": 25, "3": 18, "4": 5, "5": 3, "6": 3, "7 to 33": 23}, "modes_that_carry_the_most_heat": [{"branch": 3, "at": "q = (0, 1/13, 0)", "equivalent_wavevectors": 2, "frequency_cm-1": 46, "speed_km_per_s": 6.7, "lifetime_ps": 16, "percent_of_heat": 2.4}, {"branch": 3, "at": "q = (1/7, 0, 0)", "equivalent_wavevectors": 2, "frequency_cm-1": 37, "speed_km_per_s": 6.3, "lifetime_ps": 20, "percent_of_heat": 2.1}, {"branch": 3, "at": "q = (0, 0, 1/5)", "equivalent_wavevectors": 2, "frequency_cm-1": 32, "speed_km_per_s": 5.7, "lifetime_ps": 23, "percent_of_heat": 1.9}, {"branch": 2, "at": "q = (1/7, 0, 0)", "equivalent_wavevectors": 2, "frequency_cm-1": 21, "speed_km_per_s": 3.6, "lifetime_ps": 49, "percent_of_heat": 1.8}, {"branch": 2, "at": "q = (0, 1/13, 1/5)", "equivalent_wavevectors": 4, "frequency_cm-1": 31, "speed_km_per_s": 3.5, "lifetime_ps": 27, "percent_of_heat": 1.7}, {"branch": 2, "at": "q = (1/7, 1/13, 0)", "equivalent_wavevectors": 4, "frequency_cm-1": 35, "speed_km_per_s": 3.7, "lifetime_ps": 23, "percent_of_heat": 1.6}, {"branch": 3, "at": "q = (1/7, 1/13, 0)", "equivalent_wavevectors": 4, "frequency_cm-1": 57, "speed_km_per_s": 5.9, "lifetime_ps": 8.9, "percent_of_heat": 1.6}, {"branch": 1, "at": "q = (1/7, 1/13, 1/5)", "equivalent_wavevectors": 8, "frequency_cm-1": 35, "speed_km_per_s": 3.3, "lifetime_ps": 16, "percent_of_heat": 1.6}], "heat_capacity_weighted_anharmonic_linewidth_percent_of_frequency": 3.3, "cubic_forces_at_classical_thermal_displacements_percent_of_harmonic": 22, "four_phonon_percent_of_heat_carrying_phonons_scattering": 9, "tunnelling_percent_of_conductivity": 11}, "structure": {"cell": {"a": 8.155, "b": 3.775, "c": 12.082}, "sites": [["Y", "2a", 0, 0, 0], ["Y", "2b", 0.5, 0, 0.0175], ["Y", "4c", 0.2358, 0, 0.6865], ["O", "2a", 0, 0, 0.5925], ["O", "2b", 0.5, 0, 0.6198], ["O", "4c", 0.2449, 0, 0.0854], ["S", "2a", 0, 0, 0.3172], ["S", "4c", 0.3683, 0, 0.3521]], "relaxed_in": "r²SCAN", "starting_structure": "a calculated one, made by putting other elements into a structure from the Materials Project or the Crystallography Open Database and relaxing it with the learned potential PET-OMat"}, "ground_state": {"method": "r²SCAN", "program": "dft", "energy_above_hull_meV_per_atom": 27, "magnetic_order": "none"}, "notes_on_the_results": {"notes": ["The conductivity would be 11% higher without four-phonon scattering, and 2% lower in the relaxation-time approximation.", "Our own correction for the longest sound waves, which phono3py's mesh samples poorly, gives 9% of the conductivity.", "The grains' walls are taken to scatter every phonon. The conductivity in grains includes 0.39 W/(m K) of tunnelling, which was calculated again with the walls' scattering added to the modes' widths. The values by axis within one grain include tunnelling.", "Tunnelling isn't calculated again for the mean values without four-phonon scattering and with one isotope of each element, but is held at 0.39 W/(m K).", "By the fitted force constants, the lowest optical mode at Γ is 91 cm⁻¹, moving the atoms mostly along a, with 81% of its kinetic energy on S (52% on S2 and 29% on S1) and 16% on Y; and the lowest mode of the waves that double the cell, at the zone-boundary point q = (0, 0, 1), is 43 cm⁻¹, moving the atoms mostly along a, with 73% of its kinetic energy on Y (37% on Y3 and 25% on Y1), 14% on S (10% on S2) and 14% on O. A mode can be low because its atoms are heavy, so these shares needn't show which atom is held most loosely.", "A separate calculation of its harmonic spectrum, by frozen waves, found no imaginary mode at its own wavevectors."]}, "run_times": {"this_property": ["Drawing of randomly displaced supercells: 2 s on 4 vCPUs (AMD EPYC).", "r²SCAN single point, 98 runs: from 10 s (33 atoms, 8 k-points) to 26 s (44 atoms, 2×2×2 k-mesh) on 4 vCPUs (AMD EPYC), summing to 26 min.", "r²SCAN single point, 34 runs (55 atoms): from 9 s (2×2×2 k-mesh) to 14 s (9 k-points) on 16 vCPUs (AMD EPYC), summing to 5.9 min.", "r²SCAN DFPT permittivity and Born charges with their ground state (11 atoms, 96 k-points, further k-points of its own for the field's response): 43 s on 4 vCPUs (Intel Xeon 6975P-C).", "phono3py and FourPhonon, phonon Boltzmann transport with three-phonon scattering and randomly sampled four-phonon processes, after a fit of force constants to given forces (11 atoms, 910 three-phonon q-points): 5.0 min on 16 vCPUs (AMD EPYC).", "Together these used 4.7 vCPU-hours."]}}